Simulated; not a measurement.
{"formula": "Sr5ZnGa4", "space_group": "P4/mmm", "property": "electric field gradients and quadrupole couplings", "method": {"name": "r²SCAN", "program": "dft", "known_error": "In our tests on 74 crystals, 83 quadrupole couplings of various elements lay typically 10% from the measured ones, and within 25% four times in five, though small ones can be far off."}, "notes": ["The gradients are for atoms at rest. Vzz is the tensor's principal value of largest size. A coupling is the size of eQVzz/h, for the isotope's tabulated quadrupole moment Q (Stone, IAEA, INDC(NDS)-0833, 2021). A site's number counts its element's sites in the structure's order."], "caution": "Some of these results are doubtful; see the notes after them.", "values": {"sites": {"Sr1": {"Vzz_1e21_V_per_m2": -0.33, "asymmetry": 0.0, "isotope": "87Sr", "quadrupole_coupling_size_MHz": 2.47, "highest_NQR_line_MHz": 0.411}, "Sr2": {"Vzz_1e21_V_per_m2": 0.55, "asymmetry": 0.0, "isotope": "87Sr", "quadrupole_coupling_size_MHz": 4.04, "highest_NQR_line_MHz": 0.674}, "Sr3": {"Vzz_1e21_V_per_m2": -0.63, "asymmetry": 0.0, "isotope": "87Sr", "quadrupole_coupling_size_MHz": 4.62, "highest_NQR_line_MHz": 0.77}, "Zn": {"Vzz_1e21_V_per_m2": 1.03, "asymmetry": 0.0, "isotope": "67Zn", "quadrupole_coupling_size_MHz": 3.05, "highest_NQR_line_MHz": 0.915}, "Ga1": {"Vzz_1e21_V_per_m2": 0.43, "asymmetry": 0.0, "Vzz_axis": "along c", "isotope": "69Ga", "quadrupole_coupling_size_MHz": 1.78, "highest_NQR_line_MHz": 0.891}, "Ga2": {"Vzz_1e21_V_per_m2": -1.17, "asymmetry": 0.0, "Vzz_axis": "along c", "isotope": "69Ga", "quadrupole_coupling_size_MHz": 4.84, "highest_NQR_line_MHz": 2.42}}}, "structure": {"cell": {"a": 3.884, "c": 19.39}, "sites": [["Sr", "1a", 0, 0, 0], ["Sr", "2g", 0, 0, 0.1997], ["Sr", "2g", 0, 0, 0.3986], ["Zn", "1d", 0.5, 0.5, 0.5], ["Ga", "2h", 0.5, 0.5, 0.101], ["Ga", "2h", 0.5, 0.5, 0.2986]], "relaxed_in": "r²SCAN", "starting_structure": "a calculated one from the Alexandria database"}, "ground_state": {"method": "r²SCAN", "program": "dft", "energy_above_hull_meV_per_atom": 102, "magnetic_order": "none"}, "notes_on_the_results": {"notes": ["At Ga1, a coarser mesh of k-points changes the gradient by 7%.", "By Löwdin's projections, Ga1's p orbital along the axis of Vzz holds 0.68 electrons, and the two across it 0.69 each on average; Ga2's p orbital along the axis of Vzz holds 0.76 electrons, and the two across it 0.69 each on average. These counts move charge from anions to cations, so they compare only between sites with like neighbours, and to about 0.03 electron. In our tests an imbalance of under 0.2 electron followed the gradient poorly.", "At Sr1, Sr2, Sr3 and Zn, a coarser mesh of k-points may change the gradient by up to a quarter, or by 0.04 × 10²¹ V/m² where it is small."]}, "run_times": {"this_property": ["r²SCAN single point with electric field gradients, 2 runs (10 atoms): 10 s (676 k-points) and 19 s (1,350 k-points) on 16 vCPUs (AMD EPYC).", "r²SCAN single point (10 atoms, 324 k-points): 28 s on 4 vCPUs (AMD EPYC).", "Together these used 9.6 vCPU-minutes."]}}